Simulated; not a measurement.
{"formula": "Tl2PbTcBr8", "space_group": "P2/m", "property": "relaxed structure and formation energy", "method": {"name": "r²SCAN+rVV10", "program": "dft"}, "notes": ["DFT took every step of the relaxation. No distortion of lower symmetry was looked for, except any that an order of spins or orbitals brings, so the crystal may be unstable against one.", "The values with spin–orbit coupling rest on a further run, with no atom moved and the spins started along c. All the others leave it out. In our tests on four compounds of Pb, formation energies lay 0.12 eV per atom below measured enthalpies on average without the coupling, and 0.03 below with it.", "The hull is built from a list of measured and predicted phases of these elements, in the same method. Most of those were relaxed by a learned potential and then loosely by DFT, which in a few left the potential's cell as it was.", "In our tests the cohesive energies of 22 transition metals missed by 0.4 eV per atom on average, and a compound carries its elements' errors in proportion.", "Without spin–orbit coupling, which lowers free atoms of Tl, Pb, Bi and Po, the cohesive energy is too high.", "The density takes Tc's mass number as 98.", "A label such as Br1 counts that element's sites, in the structure's order.", "The formation energy is relative to hcp Tl, fcc Pb, hcp Tc and solid Br₂.", "Our list of phases has no other structure of this formula, so none was compared.", "Technetium has no stable isotope, so this crystal is radioactive.", "Its gap is called direct or indirect in the zone of the magnetic cell, which is twice as large as the crystal's primitive cell and folds its bands.", "Without a U, the gap in r²SCAN+rVV10 of a compound with moments on an open d shell can be several times too narrow.", "r²SCAN+rVV10 can choose the wrong magnetic order, or give one to a crystal that really has none."], "caution": "Some of these results are doubtful; see the notes after them.", "structure": {"cell": {"a": 6.267, "b": 8.462, "c": 7.786, "beta": 87.39}, "sites": [["Tl", "2i", 0, 0.2681, 0], ["Pb", "1g", 0.5, 0, 0.5], ["Tc", "1h", 0.5, 0.5, 0.5], ["Br", "2m", 0.2294, 0, 0.1943], ["Br", "2n", 0.3228, 0.5, 0.2198], ["Br", "4o", 0.2455, 0.2893, 0.6159]], "relaxed_in": "r²SCAN+rVV10", "before_relaxation": {"source": "a calculated one from the Alexandria database", "space_group": "P2/m", "cell": {"a": 6.889, "b": 8.682, "c": 7.587, "beta": 90.85}, "sites": [["Tl", "2i", 0, 0.2632, 0], ["Pb", "1g", 0.5, 0, 0.5], ["Tc", "1h", 0.5, 0.5, 0.5], ["Br", "2m", 0.2447, 0, 0.1767], ["Br", "2n", 0.3296, 0.5, 0.2065], ["Br", "4o", 0.2693, 0.2913, 0.6108]]}}, "values": {"formation_energy_eV_per_atom": -0.767, "energy_above_hull_meV_per_atom": 107, "cohesive_energy_eV_per_atom": 2.96, "band_gap_eV": 1.2, "gap_is_direct": false, "least_direct_gap_eV": 1.27, "density_g_per_cm3": 5.45, "volume_Å3_per_atom": 34.37, "magnetic_order": "antiferromagnetic", "kind_of_order_is_decided_in_this_method": true, "net_moment_μB_per_formula_unit": 0.0, "formation_energy_with_spin_orbit_eV_per_atom": -0.716, "band_gap_with_spin_orbit_eV": 1.16, "dimensions_of_bonding": 3, "is_polar": false, "nearest_neighbours_Å": {"Tc–Br": 2.49, "Pb–Br": 2.99, "Tl–Br": 3.11}, "neighbours": {"Tl": "6 Br (2 at 3.11, 2 at 3.31 and 2 at 3.35 Å) [TlBr₆ octahedron, angles 77 to 108°]", "Pb": "6 Br (2 at 2.99 and 4 at 3.04 Å) [PbBr₆ octahedron, angles 73 to 107°]", "Tc": "6 Br (2 at 2.49 and 4 at 2.53 Å) [TcBr₆ octahedron]", "Br1": "1 Pb at 2.99 Å and 2 Tl at 3.11 Å", "Br2": "1 Tc at 2.49 Å and 2 Tl at 3.35 Å", "Br3": "1 Tc at 2.53 Å, 1 Pb at 3.04 Å and 1 Tl at 3.31 Å"}, "shortest_distances_of_other_pairs_Å": {"Tl–Tl": 3.93}, "lowest_mixture_of_other_formulas": [{"formula": "Tl2TcBr6", "space_group": "Fm-3m", "share_of_atoms": 0.75, "formation_energy_eV_per_atom": -0.815, "structure_is_from": "OQMD"}, {"formula": "PbBr2", "space_group": "Pnma", "share_of_atoms": 0.25, "formation_energy_eV_per_atom": -1.055, "structure_is_from": "the Materials Project"}], "energy_above_that_mixture_meV_per_atom": 107}, "notes_on_the_results": {"notes": ["Through its 6 Br, Tl shares edges with 2 Tl, and corners with 4 Pb and 4 Tc. Through its 6 Br, Pb shares edges with 2 Tc, and corners with 8 Tl. Through its 6 Br, Tc shares edges with 2 Pb, and corners with 8 Tl.", "Started from a learned potential's guess instead, DFT relaxes the crystal into another form, which isn't clearly lower."], "on_the_method": {"known_error": "On compounds with a large volume per atom in our tests, it missed measured formation enthalpies by 0.06 eV per atom and volumes by 1.7% on average. Its competing phases and elements may have used any of our builds. Put on one zero, their energies agreed within 0.13 meV per atom in nine of ten, but about one magnetic run in fifty ended in another state."}}, "run_times": {"relaxation_and_ground_state": ["The learned potential PET-MAD, first guess at the structure, which DFT may not use (12 atoms): 14 s on 4 vCPUs (AMD EPYC).", "r²SCAN+rVV10 single point, 7 runs (12 atoms): from 8 s (16 k-points, light settings) to 23 s (24 k-points, spin-polarised) on 4 vCPUs (Intel Xeon), summing to 1.8 min.", "r²SCAN+rVV10 single point, 25 runs (spin-polarised): from 3 s (12 atoms, 36 k-points, light settings) to 23 s (24 atoms, 24 k-points, light settings) on 16 vCPUs, summing to 4.0 min.", "r²SCAN+rVV10 relaxation, 9 runs (spin-polarised): from 5 s (12 atoms, 24 k-points, 2 steps) to 69 s (24 atoms, 60 k-points, 5 steps) on 16 vCPUs, summing to 3.5 min.", "r²SCAN+rVV10 single point with band energies, 4 runs (24 atoms, spin-polarised): from 18 s (8 k-points, bands at 9 k-points) to 2.0 min (60 k-points, bands at 46 k-points) on 16 vCPUs (Intel Xeon), summing to 4.0 min.", "r²SCAN+rVV10+SOC single point with band energies (24 atoms, 8 k-points, bands at 9 k-points): 60 s on 16 vCPUs (Intel Xeon).", "Together these used 3.5 vCPU-hours."]}}